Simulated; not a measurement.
{"series": "Responses to fields and strains: Fluorite oxides with 2 Si on cation sites, in a cell of 32 formula units, as a (001) film at -3% strain", "what_changes": "the host", "about": "These values are gathered from the members' own records, and the series may have further members that aren't given here. A pair of members is compared in the methods that have both. The methods disagree on it if two put it in opposite orders, each by more than any stated margin, and it's otherwise too close to tell if one is within that margin. Signs are counted likewise. A percentage is null where the mean size is within the margin. Agreement between methods doesn't show that they're right.", "quantities": [{"quantity": "the polar phase's static permittivity normal to the film", "methods_and_checks": ["DFT, for one domain at 0 K, from structures that the learned potential PET-MAD proposed. Each functional has its own relaxations. Against measurements, the static permittivity of stress-free cells in r²SCAN+rVV10 had errors of −31 to +145% (8 values) in HfO2 and its alloys and −11 to +27% (6 values) in ZrO2 and its alloys."], "members": [{"member": "Hf0.5Zr0.5O2", "r²SCAN+rVV10": 24.5, "r²SCAN": 25.3, "PBEsol": 25.3, "LDA": 23.7}, {"member": "HfO2", "r²SCAN+rVV10": 22.2, "r²SCAN": 23.1, "PBEsol": 23.1, "LDA": 21.6}, {"member": "ZrO2", "r²SCAN+rVV10": 27.4, "r²SCAN": 28.3, "PBEsol": 28.1, "LDA": 26.4}], "agreement": {"margin": 0.3, "all methods": {"on_each_member's_sign": {"agree": 3, "disagree": 0}, "on_each_pair's_order": {"agree": 3, "disagree": 0}}, "r²SCAN against r²SCAN+rVV10": {"on_each_member's_sign": {"agree": 3, "disagree": 0}, "on_each_pair's_order": {"agree": 3, "disagree": 0}, "mean_difference": 0.867, "mean_absolute_difference_as_percent_of_the_mean_size": 3.5, "mean_absolute_difference_in_changes_between_members_as_percent_of_their_mean_size": 1.9}, "PBEsol against r²SCAN+rVV10": {"on_each_member's_sign": {"agree": 3, "disagree": 0}, "on_each_pair's_order": {"agree": 3, "disagree": 0}, "mean_difference": 0.8, "mean_absolute_difference_as_percent_of_the_mean_size": 3.2, "mean_absolute_difference_in_changes_between_members_as_percent_of_their_mean_size": 3.8}, "LDA against r²SCAN+rVV10": {"on_each_member's_sign": {"agree": 3, "disagree": 0}, "on_each_pair's_order": {"agree": 3, "disagree": 0}, "mean_difference": -0.8, "mean_absolute_difference_as_percent_of_the_mean_size": 3.2, "mean_absolute_difference_in_changes_between_members_as_percent_of_their_mean_size": 7.7}}}, {"quantity": "the polar phase's e33, in C/m²", "methods_and_checks": ["DFT, for one domain at 0 K, from structures that the learned potential PET-MAD proposed. Each functional has its own relaxations. Signs are for an axis along the polarisation, as counted from the fluorite structure. This quantity wasn't checked against measurements in HfO2 or ZrO2."], "members": [{"member": "Hf0.5Zr0.5O2", "r²SCAN+rVV10": -0.09, "r²SCAN": 0.15, "PBEsol": 0.0, "LDA": -0.37}, {"member": "HfO2", "r²SCAN+rVV10": 0.03, "r²SCAN": 0.26, "PBEsol": 0.1, "LDA": -0.22}, {"member": "ZrO2", "r²SCAN+rVV10": 0.01, "r²SCAN": 0.32, "PBEsol": 0.09, "LDA": -0.4}], "agreement": {"margin": 0.015, "all methods": {"on_each_member's_sign": {"agree": 0, "disagree": 3}, "on_each_pair's_order": {"agree": 1, "disagree": 2}}, "r²SCAN against r²SCAN+rVV10": {"on_each_member's_sign": {"agree": 1, "disagree": 1, "too_close_to_tell": 1}, "on_each_pair's_order": {"agree": 2, "disagree": 1}, "mean_difference": 0.26, "mean_absolute_difference_as_percent_of_the_mean_size": 600.0, "mean_absolute_difference_in_changes_between_members_as_percent_of_their_mean_size": 66.7}, "PBEsol against r²SCAN+rVV10": {"on_each_member's_sign": {"agree": 1, "disagree": 0, "too_close_to_tell": 2}, "on_each_pair's_order": {"agree": 2, "disagree": 0, "too_close_to_tell": 1}, "mean_difference": 0.08, "mean_absolute_difference_as_percent_of_the_mean_size": 184.6, "mean_absolute_difference_in_changes_between_members_as_percent_of_their_mean_size": 16.7}, "LDA against r²SCAN+rVV10": {"on_each_member's_sign": {"agree": 1, "disagree": 1, "too_close_to_tell": 1}, "on_each_pair's_order": {"agree": 2, "disagree": 1}, "mean_difference": -0.313, "mean_absolute_difference_as_percent_of_the_mean_size": 723.1, "mean_absolute_difference_in_changes_between_members_as_percent_of_their_mean_size": 133.3}}}, {"quantity": "the polar phase's d33 with its plane clamped, in pm/V", "methods_and_checks": ["DFT, for one domain at 0 K, from structures that the learned potential PET-MAD proposed. Each functional has its own relaxations. Signs are for an axis along the polarisation, as counted from the fluorite structure. This quantity wasn't checked against measurements in HfO2 or ZrO2."], "members": [{"member": "Hf0.5Zr0.5O2", "r²SCAN+rVV10": -0.23, "r²SCAN": 0.42, "PBEsol": 0.01, "LDA": -0.96}, {"member": "HfO2", "r²SCAN+rVV10": 0.08, "r²SCAN": 0.69, "PBEsol": 0.27, "LDA": -0.55}, {"member": "ZrO2", "r²SCAN+rVV10": 0.01, "r²SCAN": 0.96, "PBEsol": 0.25, "LDA": -1.1}], "agreement": {"margin": 0.05, "all methods": {"on_each_member's_sign": {"agree": 0, "disagree": 3}, "on_each_pair's_order": {"agree": 1, "disagree": 2}}, "r²SCAN against r²SCAN+rVV10": {"on_each_member's_sign": {"agree": 1, "disagree": 1, "too_close_to_tell": 1}, "on_each_pair's_order": {"agree": 2, "disagree": 1}, "mean_difference": 0.737, "mean_absolute_difference_as_percent_of_the_mean_size": 690.6, "mean_absolute_difference_in_changes_between_members_as_percent_of_their_mean_size": 109.7}, "PBEsol against r²SCAN+rVV10": {"on_each_member's_sign": {"agree": 1, "disagree": 0, "too_close_to_tell": 2}, "on_each_pair's_order": {"agree": 2, "disagree": 0, "too_close_to_tell": 1}, "mean_difference": 0.223, "mean_absolute_difference_as_percent_of_the_mean_size": 209.4, "mean_absolute_difference_in_changes_between_members_as_percent_of_their_mean_size": 16.1}, "LDA against r²SCAN+rVV10": {"on_each_member's_sign": {"agree": 1, "disagree": 1, "too_close_to_tell": 1}, "on_each_pair's_order": {"agree": 2, "disagree": 1}, "mean_difference": -0.823, "mean_absolute_difference_as_percent_of_the_mean_size": 771.9, "mean_absolute_difference_in_changes_between_members_as_percent_of_their_mean_size": 154.8}}}, {"quantity": "the tetragonal phase's static permittivity normal to the film, with its fourfold axis along the film's normal", "methods_and_checks": ["DFT, for one domain at 0 K, from structures that the learned potential PET-MAD proposed. Each functional has its own relaxations. Against measurements, the static permittivity of stress-free cells in r²SCAN+rVV10 had errors of −31 to +145% (8 values) in HfO2 and its alloys and −11 to +27% (6 values) in ZrO2 and its alloys."], "members": [{"member": "Hf0.5Zr0.5O2", "note": "In every method the tetragonal cell has distorted with the cell's own period, and only 37 to 53% of the Hf and Zr that could have eight bonds keep them. That can halve its permittivity.", "r²SCAN+rVV10": 19.2, "r²SCAN": 19.7, "PBEsol": 20.3, "LDA": 19.4}, {"member": "HfO2", "note": "In every method the tetragonal cell has distorted with the cell's own period, and only 27 to 60% of the Hf and Zr that could have eight bonds keep them. That can halve its permittivity.", "r²SCAN+rVV10": 21.6, "r²SCAN": 18.8, "PBEsol": 20.4, "LDA": 20.9}, {"member": "ZrO2", "note": "In every method the tetragonal cell has distorted with the cell's own period, and only 53 to 60% of the Hf and Zr that could have eight bonds keep them. That can halve its permittivity.", "r²SCAN+rVV10": 19.4, "r²SCAN": 20.4, "PBEsol": 21.1, "LDA": 19.6}], "agreement": {"margin": 0.2, "all methods": {"on_each_member's_sign": {"agree": 3, "disagree": 0}, "on_each_pair's_order": {"agree": 0, "disagree": 2, "too_close_to_tell": 1}}, "r²SCAN against r²SCAN+rVV10": {"on_each_member's_sign": {"agree": 3, "disagree": 0}, "on_each_pair's_order": {"agree": 0, "disagree": 2, "too_close_to_tell": 1}, "mean_difference": -0.433, "mean_absolute_difference_as_percent_of_the_mean_size": 7.1, "mean_absolute_difference_in_changes_between_members_as_percent_of_their_mean_size": 158.3}, "PBEsol against r²SCAN+rVV10": {"on_each_member's_sign": {"agree": 3, "disagree": 0}, "on_each_pair's_order": {"agree": 0, "disagree": 1, "too_close_to_tell": 2}, "mean_difference": 0.533, "mean_absolute_difference_as_percent_of_the_mean_size": 6.6, "mean_absolute_difference_in_changes_between_members_as_percent_of_their_mean_size": 120.8}, "LDA against r²SCAN+rVV10": {"on_each_member's_sign": {"agree": 3, "disagree": 0}, "on_each_pair's_order": {"agree": 2, "disagree": 0, "too_close_to_tell": 1}, "mean_difference": -0.1, "mean_absolute_difference_as_percent_of_the_mean_size": 1.8, "mean_absolute_difference_in_changes_between_members_as_percent_of_their_mean_size": 37.5}}}, {"quantity": "the monoclinic phase's static permittivity normal to the film, with its long axis (when stress-free) along the film's normal and its twofold axis in the film's plane", "methods_and_checks": ["DFT, for one domain at 0 K, from structures that the learned potential PET-MAD proposed. Each functional has its own relaxations. Against measurements, the static permittivity of stress-free cells in r²SCAN+rVV10 had errors of −31 to +145% (8 values) in HfO2 and its alloys and −11 to +27% (6 values) in ZrO2 and its alloys."], "members": [{"member": "Hf0.5Zr0.5O2", "note": "In every method the monoclinic cell lies 34 to 37% of the way from the pure phase to the tetragonal phase, so its permittivity can be far from an undistorted one's.", "r²SCAN+rVV10": 17.8, "r²SCAN": 18.3, "PBEsol": 18.1, "LDA": 17.1}, {"member": "HfO2", "r²SCAN+rVV10": 14.9, "r²SCAN": 15.4, "PBEsol": 15.4, "LDA": 14.6}, {"member": "ZrO2", "r²SCAN+rVV10": 16.0, "r²SCAN": 16.2, "PBEsol": 16.9, "LDA": 15.9}], "agreement": {"margin": 0.2, "all methods": {"on_each_member's_sign": {"agree": 3, "disagree": 0}, "on_each_pair's_order": {"agree": 3, "disagree": 0}}, "r²SCAN against r²SCAN+rVV10": {"on_each_member's_sign": {"agree": 3, "disagree": 0}, "on_each_pair's_order": {"agree": 3, "disagree": 0}, "mean_difference": 0.4, "mean_absolute_difference_as_percent_of_the_mean_size": 2.5, "mean_absolute_difference_in_changes_between_members_as_percent_of_their_mean_size": 10.3}, "PBEsol against r²SCAN+rVV10": {"on_each_member's_sign": {"agree": 3, "disagree": 0}, "on_each_pair's_order": {"agree": 3, "disagree": 0}, "mean_difference": 0.567, "mean_absolute_difference_as_percent_of_the_mean_size": 3.5, "mean_absolute_difference_in_changes_between_members_as_percent_of_their_mean_size": 20.7}, "LDA against r²SCAN+rVV10": {"on_each_member's_sign": {"agree": 3, "disagree": 0}, "on_each_pair's_order": {"agree": 3, "disagree": 0}, "mean_difference": -0.367, "mean_absolute_difference_as_percent_of_the_mean_size": 2.3, "mean_absolute_difference_in_changes_between_members_as_percent_of_their_mean_size": 20.7}}}]}